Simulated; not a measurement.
{"formula": "Cu3HfSe4", "space_group": "P-43m", "property": "optical response and colour of a metal", "method": {"name": "r²SCAN", "program": "dft", "known_error": "In our tests on 21 metals, its reflectance near 633 nm missed the measured one by 4 percentage points in the median, but by 19 to 28 in copper, TiN and AuAl₂, and in an earlier test by 38 in VN."}, "notes": ["The spectrum is that of independent particles, without local fields or spin–orbit coupling. The free electrons' damping isn't calculated, but taken as 0.1 eV. The transitions between bands are smeared by 0.1 eV, and their lifetimes, which would smooth peaks and dips, are left out.", "A reflectance is a flat surface's at normal incidence, and the colour is that of its mirror reflection in daylight. They and ε are means over polarisations. The film is free-standing and has that mean ε, and the sunlight is AM1.5G. The sphere is far smaller than the wavelength, and a value for a range is a mean over photon energy.", "r²SCAN puts the filled d bands of Cu too high, so any transitions from them begin too low, in a true metal by some tenths of an eV.", "The lowest plasmon is taken as the first energy at which ε₁ rises through zero with an ε₂ under 2, or under 5 if that zero is sharp. The strongest peak of energy loss can lie far higher. Over 8 eV ε₁ often grazes zero, so the plasmon can be many eV wide, and another zero could have counted. Its energy hasn't been tested against measurement."], "structure": {"cell": {"a": 5.69}, "sites": [["Cu", "3c", 0, 0.5, 0.5], ["Hf", "1b", 0.5, 0.5, 0.5], ["Se", "4e", 0.2445, 0.2445, 0.2445]], "relaxed_in": "r²SCAN", "starting_structure": "a calculated one from the Alexandria database"}, "values": {"unscreened_plasma_energy_of_free_electrons_eV": 2.25, "lowest_plasmon_eV": 8.35, "interband_onset_eV": null, "reflectance_percent": {"450 nm": 23, "550 nm": 16, "633 nm": 16, "650 nm": 16}, "permittivity_at_633_nm": {"ε1": 5.2, "ε2": 1.3}, "interband_ε2": {"0.5 eV": 11, "0.75 eV": 3.8, "1 eV": 2.5, "1.25 eV": 2.4, "1.5 eV": 1.3, "2 eV": 1.4, "3 eV": 0.76, "5 eV": 5.6}, "colour_CIELAB": {"L*": 48, "a*": 1, "b*": -12, "C*": 13}, "sunlight_absorbed_by_an_opaque_piece_percent": 77, "daylight_through_a_10_nm_film_percent": 89, "absorption_of_a_small_sphere_in_water_um2_per_um3": {"400 to 700 nm": 1.5, "700 to 1350 nm": 9.2}, "mean_interband_ε2_from_800_to_2500_nm": 3.3}, "ground_state": {"method": "r²SCAN", "program": "dft", "energy_above_hull_meV_per_atom": 74, "magnetic_order": "none"}, "notes_on_the_results": {"notes": ["The mean ε₁ first rises through zero at 1.05 eV, but with an ε₂ of 2.7 that is too damped to count as a plasmon. With such a loss a zero counts only if its width is under a fifth of its energy, and this one's width is 0.38 eV. The lowest zero that is sharp, or has little loss, is the plasmon at 8.35 eV.", "Up to 8 eV, the mean ε₂ of the transitions between bands has local peaks of 1.4 at 2.0 eV, 9.7 at 4.3 eV and 7.3 at 6.3 eV. It is already over 1 at 0.3 eV, the lowest energy that is looked at, so no onset is given. But it falls under 1 higher up. Counting only energies below 5 eV, it stays there longest from 2.09 eV, and that stretch ends at 3.06 eV. A clear window, in which it stays under 1 just above the plasmon, is looked for only where the plasmon lies under 5 eV.", "Between 0.5 and 5 eV, a small sphere of it in water absorbs with its most prominent peak at 0.87 eV, where its cross-section for each volume is 24 μm² per μm³ and ε is −2.7 + 3.6i. By 5 eV that cross-section has risen further, to 46. The sphere's plasmon needs ε₁ near −3.5 and a small ε₂."]}, "run_times": {"this_property": ["r²SCAN single point with independent-particle optics (8 atoms, 500 k-points, 131 bands, k·p interpolation between the k-points): 43 s on 4 vCPUs (AMD EPYC)."]}}